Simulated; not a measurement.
{"formula": "La2CuS4", "space_group": "P2_1/c", "property": "spin–orbit splittings at the band edges", "method": {"name": "r²SCAN with spin–orbit coupling", "program": "dft", "known_error": "In our tests on 11 semiconductors with no atom heavier than tellurium, r²SCAN's split-off energies were typically 5% under the measured ones (in Carrier and Wei, arXiv:cond-mat/0403409), while its gaps are usually too narrow, and its spin splittings have had only one test against measurement (Sakano et al., arXiv:1205.3005)."}, "notes": ["The bands, and so the gap, were made self-consistent with spin–orbit coupling, with no atom moved.", "The crystal has an inversion, which with time reversal keeps every level twofold, so no band's spins are split.", "Coordinates of k are in the reciprocal axes of the conventional cell.", "The remaining notes are on the crystal's structure and ground state.", "r²SCAN puts Cu's and Ag's filled d levels too high, so such a compound's gap is typically 0.6 to 1.1 eV too narrow, and can close."], "caution": "The crystal's structure or ground state is in some doubt; see the notes after the results.", "structure": {"cell": {"a": 7.76, "b": 7.584, "c": 10.919, "beta": 104.66}, "sites": [["La", "4e", 0.0295, 0.1251, 0.3249], ["La", "4e", 0.4404, 0.2021, 0.139], ["Cu", "4e", 0.1776, 0.6163, 0.4959], ["S", "4e", 0.0539, 0.2123, 0.5867], ["S", "4e", 0.2527, 0.605, 0.707], ["S", "4e", 0.2903, 0.0675, 0.875], ["S", "4e", 0.3897, 0.5548, 0.0259]], "relaxed_in": "r²SCAN", "starting_structure": "a measured one from the Crystallography Open Database"}, "values": {"r²SCAN_gap_without_the_coupling_eV": 1.81, "r²SCAN_gap_with_the_coupling_eV": 1.81, "valence_top_at": "near k = (0.25, 0, −0.13)", "conduction_bottom_at": "near k = (0.37, 0, −0.38)", "valence_spin_splitting_meV": 0, "valence_spin_splitting_coefficient_α_eV_Å": 0, "conduction_spin_splitting_meV": 0, "conduction_spin_splitting_coefficient_α_eV_Å": 0}, "ground_state": {"method": "r²SCAN", "program": "dft", "energy_above_hull_meV_per_atom": 1, "magnetic_order": "none"}, "notes_on_the_results": {"notes": ["Without the coupling, neither edge is a threefold level that lies clear of the other bands, so no split-off energy is given.", "The remaining notes are on the crystal's structure and ground state.", "Learned potentials relaxed some other structures of this formula and put them higher, and DFT didn't calculate them, so one may still be lower."]}, "run_times": {"this_property": ["r²SCAN+SOC single point with band energies (28 atoms, 18 k-points, with a search for the band edges over many further k-points): 62 s on 16 vCPUs (AMD EPYC)."]}}